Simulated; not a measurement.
{"formula": "Ca3SeF3", "space_group": "R-3", "property": "electronic permittivity and Born charges", "method": {"name": "HSE06 perturbation theory, with the ions held, on the structure from r²SCAN", "program": "dft", "known_error": "In our tests of HSE06 on 19 crystals without moments, the electronic permittivity was typically 2% from the measured one, and at worst 35% too low."}, "notes": ["The indices and the reflectance, at normal incidence, hold well below the gap and above the vibrations, and the polarisability is by Clausius and Mossotti's relation. A single permittivity is a mean over directions, and the single index and the reflectance follow from the mean electronic permittivity. The principal indices are listed lowest first, and the birefringence is their spread.", "Tensors have x along a and y in the plane of a and b, and a Born tensor is that of the atom at its site's listed position, with a row for each direction of the field.", "The structure's stability wasn't tested in HSE06.", "The remaining notes are on the crystal's structure and ground state.", "The gap in r²SCAN is typically 20 to 30% too narrow, by our tests."], "caution": "Some of these results are doubtful; see the notes after them.", "values": {"electronic_permittivity": 4.24, "refractive_index": 2.06, "principal_refractive_indices": [1.973, 2.102, 2.102], "birefringence": 0.129, "reflectance_below_the_gap": 0.12, "electronic_polarisability_Å3_per_formula_unit": 16.6, "electronic_permittivity_tensor": [[4.42, 0, 0], [0, 4.42, 0], [0, 0, 3.89]], "born_charges_e": [{"site": "Ca", "mean": 2.2, "tensor": [[2.15, 0, 0], [0, 2.12, -0.05], [-0.16, 0.17, 2.33]]}, {"site": "Se", "mean": -1.97, "tensor": [[-2.32, 0, 0], [0, -2.32, 0], [0, 0, -1.27]]}, {"site": "F", "mean": -1.54, "tensor": [[-1.3, 0.07, -0.05], [0.08, -1.42, 0.2], [-0.12, 0.32, -1.91]]}]}, "structure": {"cell": {"a": 6.837, "c": 19.865}, "sites": [["Ca", "18f", 0.0004, 0.3245, 0.0883], ["Se", "6c", 0, 0, 0.3333], ["F", "18f", -0.0004, 0.6669, 0.1278]], "relaxed_in": "r²SCAN", "starting_structure": "a calculated one from the Alexandria database"}, "ground_state": {"method": "r²SCAN", "program": "dft", "energy_above_hull_meV_per_atom": 92, "magnetic_order": "none"}, "notes_on_the_results": {"notes": ["Where the gap without exact exchange is narrow or closed, as it is here, HSE06's electronic permittivity can be far off."]}, "run_times": {"this_property": ["HSE06 single point (14 atoms, 50 k-points): 25 s on 16 vCPUs (Intel Xeon).", "HSE06 DFPT permittivity and Born charges with their ground state (14 atoms, 50 k-points, further k-points of its own for the field's response): 2.7 min on 32 vCPUs (Intel Xeon).", "Together these used 94 vCPU-minutes."]}}